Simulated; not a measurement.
{"formula": "LaY2ScSe6", "space_group": "R3", "property": "band gap under pressure", "method": {"name": "r²SCAN+rVV10, from cells of slightly less and more volume with the shape and atoms relaxed, at 0 K", "program": "dft", "known_error": "In our tests of r²SCAN on nine mostly stiff crystals without moments, the gap's dE/d ln V was on average 1.0 eV from the measured one and its dE/dP 7 meV per GPa, though a soft crystal's error per GPa can be many times that."}, "notes": ["The remaining notes are on the crystal's structure and ground state.", "The gap in r²SCAN+rVV10 is typically 20 to 30% too narrow, by our tests."], "caution": "Some of these results are doubtful; see the notes after them.", "structure": {"cell": {"a": 7.167, "c": 19.195}, "sites": [["La", "3a", 0, 0, 0], ["Y", "3a", 0, 0, 0.2009], ["Y", "3a", 0, 0, 0.7089], ["Sc", "3a", 0, 0, 0.5116], ["Se", "9b", 0.0081, 0.3584, 0.7744], ["Se", "9b", 0.055, 0.6898, 0.2715]], "relaxed_in": "r²SCAN+rVV10", "starting_structure": "a calculated one from the Alexandria database"}, "values": {"gap_slope_with_pressure_meV_per_GPa": -9.1, "gap_slope_with_log_volume_eV": 0.56, "least_direct_gap_slope_with_log_volume_eV": 0.53, "hydrostatic_bulk_modulus_GPa": 61.8}, "ground_state": {"method": "r²SCAN+rVV10", "program": "dft", "energy_above_hull_meV_per_atom": 90, "band_gap_eV": 2.2, "magnetic_order": "none"}, "notes_on_the_results": {"notes": ["With 2% less and more volume (steps of 0.02 in ln V), and the shape and atoms relaxed, the pressure changes by +1.27 and −1.20 GPa, which is a bulk modulus of 61.8 GPa. Each 1% of volume changes a by 0.28% and c by 0.44%.", "The r²SCAN+rVV10 gap changes by −12 meV when squeezed and by +10 meV when stretched, so dE/d ln V is 0.56 eV and dE/dP is −9.1 meV per GPa.", "The least direct gap changes by −13 meV when squeezed and by +8 meV when stretched, so its dE/d ln V is 0.53 eV and its dE/dP is −8.5 meV per GPa. The two sides differ, so that slope is rough.", "A slope of under 1 eV in the volume is within the method's error, so even its sign is unsure."]}, "run_times": {"this_property": ["r²SCAN+rVV10 relaxation in a fixed cell, 5 runs (10 atoms, 162 k-points): from 10 s (1 step) to 27 s (5 steps) on 16 vCPUs, summing to 1.7 min.", "r²SCAN+rVV10 single point with band energies, 3 runs (10 atoms, 50 k-points, bands at 16 k-points): 13 to 20 s each on 4 vCPUs (AMD EPYC), summing to 47 s.", "Together these used 30 vCPU-minutes."]}}